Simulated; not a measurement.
{"formula": "CrSbSe3", "space_group": "P2_1/m", "property": "magnetic ordering temperature, exchange couplings and magnons", "method": {"name": "r²SCAN+rVV10 fit to collinear orders' energies, with a classical Monte Carlo", "program": "The DFT code and UppASD 6.0.2", "known_error": "On insulators in our tests, it came within a quarter of the measured ordering temperature for 8 of 17, and was mostly too high."}, "notes": ["These values belong to the calculated collinear order, which may well not be the real one, and another order would have others.", "The couplings are from the energies of collinear orders, with the relaxed crystal held. 14 runs were made, in cells of up to 20 atoms. The k-meshes have 36 to 72 points.", "The Curie–Weiss temperature is much rougher than an ordering temperature, and can have the wrong sign where couplings compete.", "A coupling's neighbours are the number of such pairs that an atom of its first site has, on average.", "With the same couplings, quantum spins S would have mean-field and Curie–Weiss temperatures (S + 1)/S times as large as these classical ones.", "For Cr, Mn, Fe and Ni, r²SCAN's couplings are about 1.2 to 2.2 times too strong (judging by Alaei et al., arXiv:2504.15764). Classical spins order too low, which partly hides that in the temperature.", "The values leave out spin–orbit coupling.", "The remaining notes are on the crystal's structure and ground state.", "r²SCAN+rVV10 can choose the wrong magnetic order, or give one to a crystal that really has none."], "caution": "Some of these results are doubtful; see the notes after them.", "values": {"curie_temperature_K": 187, "mean_field_temperature_K": 411, "curie_weiss_temperature_K": 411, "model_keeps_the_order": true, "magnon_bandwidth_meV": 101, "mean_spins_with_what_they_induce_μB": {"Cr": 3.0}, "chief_couplings": [{"pair": "Cr–Cr", "distance_Å": 3.79, "neighbours": 2, "J_meV": 16.8}, {"pair": "Cr–Cr", "distance_Å": 3.85, "neighbours": 2, "J_meV": 24.8}, {"pair": "Cr–Cr", "distance_Å": 6.75, "neighbours": 2, "J_meV": 3.9}, {"pair": "Cr–Cr", "distance_Å": 6.85, "neighbours": 2, "J_meV": 7.5}]}, "measured": ["Measured on CrSbSe3 (Pnma): Curie temperature 71 K (from Arrott plots of the magnetisation, on a single crystal)."], "structure": {"cell": {"a": 6.75, "b": 3.789, "c": 9.477, "beta": 90.03}, "sites": [["Cr", "2e", 0.0733, 0.25, 0.3312], ["Sb", "2e", 0.4179, 0.25, 0.6987], ["Se", "2e", 0.0713, 0.25, 0.8242], ["Se", "2e", 0.3858, 0.25, 0.1601], ["Se", "2e", 0.7942, 0.25, 0.5121]], "relaxed_in": "r²SCAN+rVV10", "starting_structure": "a calculated one from the Alexandria database"}, "ground_state": {"method": "r²SCAN+rVV10", "program": "dft", "energy_above_hull_meV_per_atom": 46, "magnetic_order": "ferromagnetic", "kind_of_order_is_decided_in_this_method": false}, "notes_on_the_results": {"notes": ["They are fitted to E = −Σ J e·e over pairs of unit vectors, so a positive J favours parallel spins. There are 5 couplings, out to 6.9 Å, which take in those of longer bonds. Of the couplings, 1 is too small to tell from none, and taken as none. The fit has no separate term for one bond within that reach, at 6.60 Å, so its coupling is either missing or taken in by others. The model lacks a coupling between spins two steps apart along a row of neighbours, at 7.6 Å, which no order in a merely doubled cell can show. The fit misses the energies by 2.8 meV per spin, where those energies span 74 meV per spin. So large a misfit could hide weak couplings that matter, so the results are rough.", "All of one atom's couplings add up to: Cr +106 meV.", "In the model this order is stable against every small turn, so no spiral, canting or other order lies lower. But the coupling that the model lacks, two steps along a row, can turn such an order into a spiral, and usually lowers the ordering temperature. So a spiral isn't ruled out for the crystal.", "In one direction its order has next to no stiffness, since its layers or chains are hardly coupled or since couplings cancel, and a lone layer or chain of such spins never quite orders. So the Monte Carlo's figure is only an estimate: the temperature at which the order spreads across the finite sample that was simulated, or across one of its layers. Whether and where the real crystal orders would depend on its anisotropy and on quantum fluctuations, which are left out.", "The magnons are from linear spin-wave theory without anisotropy, and some spins twist almost freely, at least in one direction, so no stiffness is given for the long waves.", "The remaining notes are on the crystal's structure and ground state.", "The crystal lies 46 meV per atom above another structure of this formula, one from the Materials Project in space group Pnma.", "The magnetic order is undecided, since the lowest states are too close to rank with confidence.", "The gap depends on the order: in r²SCAN+rVV10 and on the same k-points, another state, with opposed spins and no net moment, has a gap that is 0.22 eV wider.", "Calculated moments can open a gap as narrow as this crystal's in one that is really a metal, as r²SCAN's do in TaSe₂, though a real gap may also be wider."]}, "run_times": {"this_property": ["r²SCAN+rVV10 single point, 2 runs (10 atoms, 72 k-points, spin-polarised): 32 to 33 s each on 4 vCPUs.", "r²SCAN+rVV10 single point, 12 runs (20 atoms, spin-polarised): from 11 s (36 k-points) to 17 s (48 k-points) on 16 vCPUs (AMD EPYC), summing to 2.8 min.", "UppASD, classical Heisenberg Monte Carlo temperature scan with the model's ground state and spin waves (2 spins and 8 couplings per cell, supercells of some thousands of spins): 41 s on 16 vCPUs (AMD EPYC).", "Together these used 60 vCPU-minutes."]}}